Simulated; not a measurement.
{"formula": "Mg4NiCu", "space_group": "P6_222", "property": "electric field gradients and quadrupole couplings", "method": {"name": "r²SCAN", "program": "our DFT code", "known_error": "In our tests on 74 crystals, 83 quadrupole couplings of various elements lay typically 10% from the measured ones, and within 25% four times in five, though small ones can be far off."}, "notes": ["The gradients are for atoms at rest. Vzz is the tensor's principal value of largest size. A coupling is the size of eQVzz/h, for the isotope's tabulated quadrupole moment Q (Stone, IAEA, INDC(NDS)-0833, 2021). A site's number counts its element's sites in the structure's order.", "The gradient at Ni is less sure than the known error says. In our repeats of gradients over 0.3 × 10²¹ V/m² that passed our other checks, our DFT code's and VASP's sizes differed by over a quarter at 17 of 48 sites of Ni and 12 of 44 of Ir, against 4% of all others."], "caution": "Some of these results are doubtful; see the notes after them.", "structure": {"cell": {"a": 5.169, "c": 13.377}, "sites": [["Mg", "6f", 0.5, 0, 0.114], ["Mg", "6i", 0.1616, 0.3232, 0], ["Ni", "3b", 0, 0, 0.5], ["Cu", "3d", 0.5, 0, 0.5]], "relaxed_in": "r²SCAN", "starting_structure": "a calculated one from the Materials Project"}, "values": {"sites": {"Mg1": {"Vzz_1e21_V_per_m2": -1.82, "asymmetry": 0.46, "isotope": "25Mg", "quadrupole_coupling_size_MHz": 8.77, "highest_NQR_line_MHz": 2.54}, "Mg2": {"Vzz_1e21_V_per_m2": -2.01, "asymmetry": 0.35, "isotope": "25Mg", "quadrupole_coupling_size_MHz": 9.68, "highest_NQR_line_MHz": 2.84}, "Ni": {"Vzz_1e21_V_per_m2": -2.53, "asymmetry": 0.05, "isotope": "61Ni", "quadrupole_coupling_size_MHz": 9.92, "highest_NQR_line_MHz": 4.96}, "Cu": {"Vzz_1e21_V_per_m2": -5.57, "asymmetry": 0.18, "Vzz_axis": "at right angles to c (towards a neighbouring Ni)", "isotope": "63Cu", "quadrupole_coupling_size_MHz": 29.6, "highest_NQR_line_MHz": 14.9}}}, "ground_state": {"method": "r²SCAN", "program": "our DFT code", "energy_above_hull_meV_per_atom": 0, "magnetic_order": "none"}, "notes_on_the_results": {"notes": ["By Löwdin's projections, Cu's d orbitals hold 9.84 electrons, and dxy + dx²−y² − (dxz + dyz)/2 − dz² is +0.03, with z along the axis of Vzz. These counts move charge from anions to cations, so they compare only between sites with like neighbours, and to about 0.03 electron. A positive imbalance makes Vzz more positive, but uneven p orbitals, which aren't counted, often outweigh it.", "At Mg1, Mg2 and Ni, a coarser mesh of k-points may change the gradient by up to a quarter, or by 0.04 × 10²¹ V/m² where it is small."]}, "run_times": {"this_property": ["Our DFT code, r²SCAN single point with electric field gradients, 2 runs (18 atoms): 19 s (400 k-points) and 22 s (720 k-points) on 16 vCPUs (AMD EPYC).", "Our DFT code, r²SCAN single point (18 atoms, 400 k-points): 22 s on 16 vCPUs (AMD EPYC).", "Together these used 17 vCPU-minutes."]}}